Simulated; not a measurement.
{"material": "amorphous SiO₂/largely crystalline HfO₂ with an oxide layer of Tb", "family": "dipole layers between amorphous silica and largely crystalline hafnia", "design": {"dopant": "Tb", "codopant": null, "share": 50}, "added_cations_1e14_per_cm2": {"Tb": 7.26}, "method": "Learned potentials made this structure. NEP89 quenched the two films, and PET-MAD relaxed them, and then, with every mass set to 25 u, melted the middle of the stack at 5000 K, held it at 3200 K for 4.5 ps, cooled it to 1400 K in 9 ps and then to 100 K, and relaxed it. r²SCAN in our DFT code at 500 eV (PAW, Γ point, dipole correction) then relaxed it for up to 12 steps, towards 0.12 eV/Å. Atoms tagged 0 stayed where the potentials put them, and those tagged 2 moved as one body. The undoped stacks' and crystalline oxides' values were calculated beforehand in our DFT code, with the same PAW files. A threshold shift is the vacuum step of a blank, which is the same stack with a layer of HfO₂, less this stack's. The learned potential is poor for open 4f shells, so it melted Y in place of Tb, and only the DFT relaxation tells the two apart. There Tb is trivalent, with its 4f electrons held in the core, so their levels are left out of the gap.", "check_against_measurements": "This method missed its check: for six elements, differences between mean shifts were 0.32 V off, where 0.25 was allowed and predicting no change gives 0.44. That supports a large change's direction, and not its size. The other quantities are unchecked. No measured shift was compared for Tb.", "limits": "There is no silicon channel, gate metal or fixed charge, and the layer was put at the interface by hand. The potentials have no explicit long-range electrostatics. PET-MAD's energies favour large dipoles more than r²SCAN's do, so it probably exaggerates differences between layers. The slab's free faces can set its gap. The melt's height is fixed by an assumed volume for each oxide, which the added thickness mostly repeats.", "note": "This is one small glass. Its step scatters from glass to glass by 0.6 to 1.2 V, depending on the layer, so only the mean of many is a prediction. A state's shares are as our DFT code divides it among the atoms, and another division would give other shares.", "caution": "Some of these results are doubtful; see the notes after them.", "zero_of_the_shifts": "The blank only adds HfO₂ to HfO₂, which should shift nothing, yet its vacuum step lies 0.26 ± 0.05 V from that of the stack with no layer, for an unknown cause. So the zero of these shifts is unsure by about that much, and those from the blank were mostly more negative than the measured ones.", "threshold_shift_of_all_cells_V": {"mean": -0.387, "standard_error": 0.08, "cells": 128, "mean_from_the_stack_with_no_layer": -0.123}, "r2SCAN": {"vacuum_step_hafnia_less_silica_eV": -1.131, "slab_gap_eV": 3.93, "highest_filled_state_shares": {"Si": 0.0, "O": 0.95, "Hf": 0.05, "Tb": 0.0}, "lowest_empty_state_shares": {"Si": 0.0, "O": 0.43, "Hf": 0.56, "Tb": 0.01}, "threshold_shift_V": -0.349, "largest_force_left_eV_per_angstrom": 0.111, "dopants": {"Tb": {"effective_coordination_number": 5.78, "oxygen_bond_angstrom": 2.322, "share_of_its_oxygens_on_Si": 0.44, "share_of_its_oxygens_on_Hf": 0.75}}, "Si_O_Si_bridges": 39, "oxygens_on_one_Si": 18, "O_O_bonds": 0}, "structure_from_the_learned_potentials": {"cell_angstrom": [10.5, 10.5, 29.0], "elements": "Si O Si O O O O O O Si O O Si O O O Si O O O Si O O O Si O O O O O Si O Si Si Si Si Si Si O O O O O Si Si O O O Si O O Si O Si Si O O Si O Si O O O O Si O O O O O Si O O Hf O O O O O O O O Hf Hf O Hf O O Hf O O O O O O O O O Hf Hf Hf Hf Hf Hf Hf O Hf O O O O O Hf Hf Hf Hf O O O Hf O O O Hf O O O Hf O O O O O Hf Hf O O O O Hf O Hf O O Tb O Tb O Tb O Tb O O O O O Tb O O Tb Tb Tb O O", "tags": "00101001100001000111111100000101000011100011011011010110011001000110111021122122111211212121211222121211122111121121221122221122221212211212122111111111111111111111", "positions_angstrom": [[4.132, 8.754, 5.86], [2.688, 8.373, 5.158], [2.158, 2.161, 12.525], [7.721, 10.191, 6.222], [5.956, 4.116, 13.809], [3.812, 10.216, 6.468], [1.936, 1.716, 5.979], [4.313, 2.71, 10.157], [8.001, 9.158, 13.325], [5.612, 3.394, 6.572], [0.353, 2.418, 8.068], [10.269, 0.332, 6.575], [8.254, 7.881, 8.396], [9.419, 2.899, 10.23], [8.756, 3.938, 7.831], [3.432, 5.638, 8.278], [9.342, 2.672, 8.662], [2.206, 1.586, 10.983], [4.585, 2.804, 15.653], [6.837, 2.788, 10.509], [3.393, 8.997, 10.729], [5.78, 5.14, 10.26], [8.431, 2.656, 12.606], [1.43, 6.516, 10.05], [0.407, 1.832, 6.53], [3.043, 1.366, 8.248], [9.001, 9.326, 8.378], [4.945, 4.82, 6.149], [0.233, 7.231, 5.48], [3.133, 3.417, 12.716], [9.237, 6.753, 5.918], [3.625, 7.881, 9.568], [8.638, 3.799, 6.204], [2.546, 6.866, 8.903], [3.883, 5.871, 6.724], [1.753, 7.31, 6.006], [1.112, 7.403, 11.427], [9.795, 2.756, 13.466], [3.942, 10.431, 10.189], [9.83, 2.774, 5.703], [2.514, 5.866, 5.828], [5.71, 3.415, 8.176], [9.791, 4.149, 14.303], [1.253, 2.548, 17.635], [7.04, 8.724, 6.002], [8.183, 4.963, 11.263], [3.501, 6.402, 17.377], [8.46, 1.379, 8.184], [5.619, 3.564, 9.763], [9.624, 9.688, 15.948], [4.424, 7.41, 6.748], [9.426, 8.321, 13.145], [5.634, 8.903, 5.198], [7.054, 6.086, 10.846], [8.186, 3.353, 11.164], [9.16, 6.843, 7.541], [8.917, 5.226, 5.491], [3.362, 1.416, 9.855], [7.717, 7.161, 9.783], [3.354, 1.25, 6.68], [6.888, 8.104, 7.524], [2.236, 1.052, 13.756], [7.098, 3.296, 5.907], [4.581, 2.198, 6.168], [8.854, 0.055, 7.334], [0.376, 3.854, 17.0], [9.657, 1.648, 14.688], [1.863, 7.658, 7.625], [1.771, 6.546, 12.688], [6.586, 6.748, 12.247], [5.864, 2.714, 14.631], [8.114, 7.74, 5.256], [9.39, 1.55, 23.787], [0.719, 0.068, 14.939], [8.455, 1.517, 20.117], [6.581, 1.547, 23.838], [9.391, 5.052, 23.785], [7.214, 7.741, 16.634], [1.651, 3.299, 22.026], [4.146, 8.548, 23.788], [5.6, 7.082, 18.761], [5.328, 3.775, 18.396], [1.833, 8.449, 17.416], [0.185, 10.297, 23.414], [7.237, 2.528, 15.594], [9.337, 3.416, 19.795], [4.141, 1.555, 23.783], [5.755, 5.49, 16.422], [8.018, 1.549, 22.315], [5.397, 1.498, 20.068], [4.182, 6.798, 21.829], [4.558, 0.846, 17.783], [9.396, 8.55, 23.788], [9.278, 6.991, 14.085], [3.184, 8.714, 20.27], [4.138, 5.052, 23.789], [6.58, 5.048, 23.839], [4.176, 3.306, 21.829], [9.011, 3.423, 16.187], [5.435, 6.799, 23.414], [5.18, 7.665, 16.613], [2.769, 5.05, 22.312], [9.933, 0.102, 19.808], [0.319, 5.891, 18.198], [3.734, 6.915, 19.493], [6.901, 3.299, 22.025], [0.188, 6.799, 23.41], [0.259, 1.911, 18.814], [9.147, 6.878, 18.341], [1.513, 1.446, 16.488], [8.521, 9.347, 19.485], [9.427, 3.298, 21.831], [3.986, 3.141, 19.715], [3.994, 4.545, 16.679], [8.018, 5.049, 22.314], [4.069, 10.494, 19.582], [9.43, 10.297, 21.83], [1.331, 5.05, 23.836], [5.194, 6.986, 14.532], [8.704, 8.798, 17.536], [1.33, 1.548, 23.842], [6.587, 8.55, 23.84], [6.904, 10.298, 22.022], [5.43, 3.299, 23.412], [2.858, 5.06, 15.054], [3.779, 8.87, 17.869], [6.906, 6.8, 22.028], [5.438, 10.297, 23.413], [1.654, 10.299, 22.026], [4.18, 10.296, 21.831], [3.317, 5.025, 20.15], [9.43, 6.8, 21.828], [8.005, 4.848, 20.177], [2.773, 8.55, 22.314], [2.767, 1.55, 22.315], [2.791, 1.424, 20.108], [0.384, 4.56, 19.615], [1.657, 6.801, 22.02], [5.377, 9.429, 15.428], [0.181, 3.298, 23.414], [0.391, 9.519, 18.345], [8.022, 8.549, 22.315], [1.337, 8.548, 23.837], [7.552, 0.054, 17.249], [7.181, 5.616, 18.24], [0.117, 9.356, 13.522], [6.601, 1.734, 18.303], [8.25, 3.282, 18.04], [3.897, 0.579, 15.699], [1.809, 8.856, 11.126], [7.203, 5.931, 14.561], [4.195, 8.598, 12.039], [10.018, 7.685, 11.71], [0.832, 6.95, 16.446], [1.644, 7.081, 18.983], [2.682, 3.3, 18.005], [0.735, 5.898, 14.546], [0.588, 2.656, 12.582], [8.43, 5.219, 16.259], [5.778, 8.675, 13.291], [7.686, 0.219, 15.103], [3.926, 5.319, 13.202], [2.203, 9.47, 15.69], [5.768, 1.186, 14.071]]}, "structure_after_r2SCAN": {"cell_angstrom": [10.5, 10.5, 29.0], "elements": "Si O Si O O O O O O Si O O Si O O O Si O O O Si O O O Si O O O O O Si O Si Si Si Si Si Si O O O O O Si Si O O O Si O O Si O Si Si O O Si O Si O O O O Si O O O O O Si O O Hf O O O O O O O O Hf Hf O Hf O O Hf O O O O O O O O O Hf Hf Hf Hf Hf Hf Hf O Hf O O O O O Hf Hf Hf Hf O O O Hf O O O Hf O O O Hf O O O O O Hf Hf O O O O Hf O Hf O O Tb O Tb O Tb O Tb O O O O O Tb O O Tb Tb Tb O O", "tags": "00101001100001000111111100000101000011100011011011010110011001000110111021122122111211212121211222121211122111121121221122221122221212211212122111111111111111111111", "positions_angstrom": [[4.132, 8.754, 5.86], [2.688, 8.373, 5.158], [2.356, 2.584, 12.39], [7.721, 10.191, 6.222], [6.268, 4.506, 13.71], [3.812, 10.216, 6.468], [1.936, 1.716, 5.979], [4.444, 2.657, 10.154], [8.13, 9.354, 13.221], [5.612, 3.394, 6.572], [0.353, 2.418, 8.068], [10.269, 0.332, 6.575], [8.254, 7.881, 8.396], [9.485, 2.959, 10.21], [8.756, 3.938, 7.831], [3.432, 5.638, 8.278], [9.342, 2.672, 8.662], [2.266, 1.804, 10.932], [4.85, 3.244, 15.528], [6.932, 2.85, 10.506], [3.458, 8.989, 10.682], [5.822, 5.167, 10.262], [8.619, 2.749, 12.58], [1.422, 6.574, 10.039], [0.407, 1.832, 6.53], [3.043, 1.366, 8.248], [9.001, 9.326, 8.378], [4.945, 4.82, 6.149], [0.233, 7.231, 5.48], [3.346, 3.842, 12.478], [9.237, 6.753, 5.918], [3.658, 7.897, 9.497], [8.638, 3.799, 6.204], [2.546, 6.866, 8.903], [3.883, 5.871, 6.724], [1.753, 7.31, 6.006], [1.151, 7.546, 11.361], [9.988, 3.106, 13.37], [3.991, 10.469, 10.256], [9.83, 2.774, 5.703], [2.514, 5.866, 5.828], [5.71, 3.415, 8.176], [9.792, 4.545, 14.092], [1.626, 2.972, 17.396], [7.04, 8.724, 6.002], [8.241, 5.044, 11.248], [3.84, 6.902, 17.213], [8.46, 1.379, 8.184], [5.685, 3.582, 9.766], [9.905, 10.088, 15.792], [4.424, 7.41, 6.748], [9.629, 8.666, 13.06], [5.634, 8.903, 5.198], [7.086, 6.134, 10.833], [8.273, 3.433, 11.155], [9.16, 6.843, 7.541], [8.917, 5.226, 5.491], [3.407, 1.451, 9.847], [7.741, 7.192, 9.775], [3.354, 1.25, 6.68], [6.888, 8.104, 7.524], [2.467, 1.484, 13.615], [7.098, 3.296, 5.907], [4.581, 2.198, 6.168], [8.854, 0.055, 7.334], [0.743, 4.234, 16.682], [9.996, 2.076, 14.652], [1.863, 7.658, 7.625], [1.85, 6.765, 12.621], [6.606, 6.888, 12.172], [6.145, 3.118, 14.533], [8.114, 7.74, 5.256], [9.864, 1.952, 23.613], [0.983, 0.443, 14.754], [8.895, 1.91, 19.959], [7.055, 1.949, 23.663], [9.865, 5.454, 23.61], [7.57, 8.146, 16.411], [2.125, 3.701, 21.851], [4.62, 8.95, 23.614], [5.951, 7.538, 18.592], [5.717, 4.224, 18.25], [2.231, 8.836, 17.216], [0.659, 10.699, 23.239], [7.486, 2.868, 15.541], [9.76, 3.803, 19.629], [4.615, 1.957, 23.609], [6.084, 5.928, 16.278], [8.492, 1.951, 22.14], [5.799, 1.904, 19.921], [4.656, 7.2, 21.654], [4.9, 1.378, 17.643], [9.871, 8.952, 23.613], [9.622, 7.392, 14.072], [3.63, 9.121, 20.08], [4.612, 5.454, 23.614], [7.054, 5.45, 23.664], [4.65, 3.708, 21.654], [9.294, 3.79, 16.052], [5.909, 7.201, 23.24], [5.536, 8.118, 16.454], [3.244, 5.452, 22.138], [10.357, 0.492, 19.624], [0.653, 6.359, 18.086], [4.106, 7.303, 19.344], [7.375, 3.701, 21.85], [0.662, 7.201, 23.235], [0.634, 2.322, 18.567], [9.467, 7.312, 18.213], [1.94, 1.819, 16.312], [8.941, 9.755, 19.339], [9.901, 3.7, 21.656], [4.374, 3.542, 19.518], [4.316, 5.006, 16.494], [8.492, 5.451, 22.139], [4.476, 10.917, 19.402], [9.904, 10.699, 21.656], [1.805, 5.452, 23.661], [5.446, 7.427, 14.438], [9.045, 9.19, 17.373], [1.805, 1.95, 23.667], [7.061, 8.952, 23.665], [7.378, 10.7, 21.847], [5.904, 3.701, 23.237], [3.206, 5.502, 14.899], [4.145, 9.409, 17.608], [7.38, 7.202, 21.853], [5.912, 10.699, 23.238], [2.128, 10.701, 21.851], [4.655, 10.698, 21.656], [3.71, 5.422, 19.989], [9.905, 7.202, 21.653], [8.462, 5.256, 20.018], [3.247, 8.952, 22.14], [3.241, 1.952, 22.14], [3.19, 1.824, 19.942], [0.815, 4.91, 19.358], [2.131, 7.203, 21.845], [5.727, 9.868, 15.229], [0.655, 3.7, 23.24], [0.795, 9.917, 18.14], [8.497, 8.951, 22.141], [1.812, 8.95, 23.662], [7.813, 0.37, 17.138], [7.526, 6.003, 18.1], [0.227, 9.833, 13.306], [6.987, 2.151, 18.143], [8.627, 3.687, 17.914], [4.151, 1.012, 15.591], [1.871, 8.97, 11.013], [7.522, 6.352, 14.46], [4.23, 8.411, 11.96], [10.088, 7.938, 11.629], [1.178, 7.31, 16.327], [2.009, 7.514, 18.848], [3.031, 3.752, 17.813], [0.964, 6.107, 14.515], [0.804, 3.152, 12.509], [8.774, 5.611, 16.159], [5.899, 9.025, 13.088], [7.842, 0.512, 14.971], [4.202, 5.806, 12.973], [2.468, 9.827, 15.455], [5.997, 1.615, 13.934]]}, "notes_on_the_results": {"known_limit": "Where our DFT code holds a lanthanide's 4f shell in the core, it uses pslibrary's PAW files with an added f projector. That projector was set by agreement with VASP, so a repeat in VASP isn't wholly independent. "}, "run_times": ["melt and quench of 2 cells with the learned potential PET-MAD, 64 runs (164 atoms): 2,140 to 5,360 s each on 4 vCPUs (AMD EPYC, Intel Xeon).", "r²SCAN relaxation in our DFT code, 128 runs (164 atoms): 125 to 1,209 s each on 16 vCPUs (AMD EPYC, Intel Xeon).", "HSE06 single point in our DFT code, 4 runs (164 atoms): 485 to 1,834 s each on 16 vCPUs (AMD EPYC, Intel Xeon)."]}